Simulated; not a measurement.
{"material": "amorphous La₀.₉Al₀.₁O₁.₅ on 3C-SiC", "family": "amorphous insulators on silicon, germanium and other cubic channels", "design": {"channel": "3C-SiC", "host": "La", "guest": "Al", "share": 0.1, "nitrogen": 0}, "what": "one periodic stack of partly crystallised La₀.₉Al₀.₁O₁.₅ and 3C-SiC(001), with two interfaces", "formula": "Al3La27C60O65Si70", "method": "A stack is periodic, with two abrupt interfaces on 3C-SiC(001), and has no native oxide, interlayer, hydrogen or fixed charge. Both of the channel's faces end in Si. The insulator has just enough extra anions to take the electrons of the faces' cut bonds. The insulator was melted and quenched between the faces by the learned potential PET-MAD, with every mass set to 25 u, under restraints that keep the channel whole, its back bonds free of anions, the anions apart and the film unpolarised. Then r²SCAN relaxed it for up to about eight steps at one k-point, with the channel's inner planes held, and lined up the two sides by the potentials at their atoms. The insulator's edges are medians over 6 cells of the glass alone, which PET-MAD quenched and r²SCAN relaxed. They are from PBE0 with 1/ε∞ of exact exchange, in one snapshot of PET-MAD's zero-point and 300 K vibrations. The channel's edges are HSE06's at r²SCAN's lattice, with the valence edge raised as spin–orbit coupling raises r²SCAN's. The code is our DFT code, but for the channel's lattice and spin–orbit shift and the glass's ε∞, which are VASP's.", "check_against_measurements": {"summary": "This method failed its check, against internal photoemission from one group on 12 channels and photoemission from seven groups on silicon. Between channels, a change in the insulator's conduction edge over the channel's valence edge was 0.68 eV off (root mean square), where 0.5 was allowed and predicting no change gives 0.70. A change of insulator was 0.69 eV off for electrons, against 0.64, and 0.87 for holes, against 0.92. Without silica, both were about twice as far off as predicting no change. Against internal photoemission, the conduction edges of insulators other than silica lay 0.5 eV too low on silicon, on average, and 0.5 eV too high on germanium. Barriers for holes were 0.7 eV too high on average, and Al₂O₃'s and HfO₂'s on silicon 0.9 to 2.3 eV too high. Nine of the alloy channels weren't compared, SiGe among them. The channel's gap, which the barrier for electrons subtracts, is unchecked, as are the density, the permittivity and the bonds.", "properties": {}}, "caveats": ["The potential feels no long-range field, and it sets where the ions near the interface end up, and so the interface's dipole. Melting eight pairs again in r²SCAN moved their mean barriers by up to 0.7 eV, and the standard errors leave that out.", "A stack has a gap if r²SCAN gives it over 0.3 eV at its one k-point. The others are averaged in, and the mean is unsound if they are the majority.", "By our own rule, a cell is partly crystallised if its cations' strongest Bragg peak is over half a perfect crystal's. Glassy ones have 0.15 to 0.4 of it, and some lie between.", "The hybrid's gaps of these glasses can miss those of real films by about 2 eV either way. Silica's is 9.9 eV against a measured 8.9 (Afanas'ev and Stesmans, 2000)."], "this_stack": {"electron_barrier_ev": 2.362, "hole_barrier_ev": 0.695, "r2scan_gap_at_one_k_point_ev": 2.578}, "mean_of_all_stacks": {"electron_barrier_ev": 2.943, "hole_barrier_ev": 0.115, "percent_with_a_gap": 100.0}, "partly_crystallised": true, "strongest_bragg_peak_of_the_cations": 0.616, "mean_atom_of_the_channel_faces": {"bonds_to_insulator_anions": 2.05, "bonds_to_insulator_cations": 0.0, "bonds_along_the_face": 0.0, "share_with_under_four_bonds": 0.0}, "largest_force_left_ev_angstrom": 0.194, "quench_ps": 13.8, "structure_from_learned_potential": {"lattice_angstrom": [[8.708, 4.354, 0.0], [-4.354, 8.708, 0.0], [0.0, 0.0, 31.039]], "sites_fractional": [["Si", 0.0115, 0.0025, 0.4155], ["Si", 0.2847, 0.0943, 0.4148], ["Si", 0.212, 0.4031, 0.4148], ["Si", 0.4926, 0.4963, 0.4161], ["Si", 0.3726, 0.7915, 0.4247], ["Si", 0.7276, 0.9125, 0.4255], ["Si", 0.5684, 0.1927, 0.4241], ["Si", 0.9282, 0.307, 0.4242], ["Si", 0.7962, 0.5983, 0.4344], ["Si", 0.0907, 0.6966, 0.4126], ["C", 0.25, 0.2488, 0.3824], ["C", 0.3455, 0.9418, 0.3859], ["C", 0.444, 0.6534, 0.3867], ["C", 0.5439, 0.3422, 0.3858], ["C", 0.65, 0.0517, 0.3901], ["C", 0.7488, 0.7506, 0.392], ["C", 0.8501, 0.4499, 0.3917], ["C", 0.9534, 0.1553, 0.3859], ["C", 0.0509, 0.852, 0.3819], ["C", 0.1507, 0.5477, 0.3819], ["Si", 0.0985, 0.2013, 0.3487], ["Si", 0.2004, 0.8984, 0.3483], ["Si", 0.3007, 0.6014, 0.3488], ["Si", 0.4004, 0.2979, 0.3486], ["Si", 0.5012, 0.9965, 0.3518], ["Si", 0.6006, 0.7029, 0.3532], ["Si", 0.7016, 0.3981, 0.353], ["Si", 0.7987, 0.1033, 0.3517], ["Si", 0.8945, 0.7984, 0.351], ["Si", 0.9945, 0.4981, 0.3508], ["C", 0.15, 0.05, 0.3156], ["C", 0.45, 0.15, 0.3156], ["C", 0.35, 0.45, 0.3156], ["C", 0.65, 0.55, 0.3156], ["C", 0.55, 0.85, 0.3156], ["C", 0.85, 0.95, 0.3156], ["C", 0.75, 0.25, 0.3156], ["C", 0.05, 0.35, 0.3156], ["C", 0.95, 0.65, 0.3156], ["C", 0.25, 0.75, 0.3156], ["Si", 0.0, 0.0, 0.2806], ["Si", 0.3, 0.1, 0.2806], ["Si", 0.2, 0.4, 0.2806], ["Si", 0.5, 0.5, 0.2806], ["Si", 0.4, 0.8, 0.2806], ["Si", 0.7, 0.9, 0.2806], ["Si", 0.6, 0.2, 0.2806], ["Si", 0.9, 0.3, 0.2806], ["Si", 0.8, 0.6, 0.2806], ["Si", 0.1, 0.7, 0.2806], ["C", 0.25, 0.25, 0.2455], ["C", 0.35, 0.95, 0.2455], ["C", 0.45, 0.65, 0.2455], ["C", 0.55, 0.35, 0.2455], ["C", 0.65, 0.05, 0.2455], ["C", 0.75, 0.75, 0.2455], ["C", 0.85, 0.45, 0.2455], ["C", 0.95, 0.15, 0.2455], ["C", 0.05, 0.85, 0.2455], ["C", 0.15, 0.55, 0.2455], ["Si", 0.1, 0.2, 0.2104], ["Si", 0.2, 0.9, 0.2104], ["Si", 0.3, 0.6, 0.2104], ["Si", 0.4, 0.3, 0.2104], ["Si", 0.5, 1.0, 0.2104], ["Si", 0.6, 0.7, 0.2104], ["Si", 0.7, 0.4, 0.2104], ["Si", 0.8, 0.1, 0.2104], ["Si", 0.9, 0.8, 0.2104], ["Si", 1.0, 0.5, 0.2104], ["C", 0.15, 0.05, 0.1753], ["C", 0.45, 0.15, 0.1753], ["C", 0.35, 0.45, 0.1753], ["C", 0.65, 0.55, 0.1753], ["C", 0.55, 0.85, 0.1753], ["C", 0.85, 0.95, 0.1753], ["C", 0.75, 0.25, 0.1753], ["C", 0.05, 0.35, 0.1753], ["C", 0.95, 0.65, 0.1753], ["C", 0.25, 0.75, 0.1753], ["Si", 0.0, 0.0, 0.1403], ["Si", 0.3, 0.1, 0.1403], ["Si", 0.2, 0.4, 0.1403], ["Si", 0.5, 0.5, 0.1403], ["Si", 0.4, 0.8, 0.1403], ["Si", 0.7, 0.9, 0.1403], ["Si", 0.6, 0.2, 0.1403], ["Si", 0.9, 0.3, 0.1403], ["Si", 0.8, 0.6, 0.1403], ["Si", 0.1, 0.7, 0.1403], ["C", 0.25, 0.25, 0.1052], ["C", 0.35, 0.95, 0.1052], ["C", 0.45, 0.65, 0.1052], ["C", 0.55, 0.35, 0.1052], ["C", 0.65, 0.05, 0.1052], ["C", 0.75, 0.75, 0.1052], ["C", 0.85, 0.45, 0.1052], ["C", 0.95, 0.15, 0.1052], ["C", 0.05, 0.85, 0.1052], ["C", 0.15, 0.55, 0.1052], ["Si", 0.0975, 0.1985, 0.0688], ["Si", 0.2029, 0.9034, 0.0689], ["Si", 0.2996, 0.6041, 0.073], ["Si", 0.3998, 0.2995, 0.0705], ["Si", 0.4994, 0.0029, 0.0671], ["Si", 0.5979, 0.7053, 0.0716], ["Si", 0.7009, 0.3963, 0.0711], ["Si", 0.7997, 0.0999, 0.067], ["Si", 0.9, 0.803, 0.0712], ["Si", 0.9991, 0.499, 0.0727], ["C", 0.1517, 0.0512, 0.0295], ["C", 0.4498, 0.1568, 0.0299], ["C", 0.3457, 0.4563, 0.0394], ["C", 0.6487, 0.5507, 0.0403], ["C", 0.5492, 0.85, 0.0318], ["C", 0.8516, 0.9458, 0.031], ["C", 0.7495, 0.2527, 0.0297], ["C", 0.0435, 0.3537, 0.0357], ["C", 0.9517, 0.6495, 0.0392], ["C", 0.2548, 0.7486, 0.0358], ["Si", 0.0086, 0.9709, 0.995], ["Si", 0.2931, 0.135, 0.9937], ["Si", 0.1937, 0.417, 0.0063], ["Si", 0.4973, 0.5069, 0.0083], ["Si", 0.4013, 0.7819, 0.9969], ["Si", 0.7057, 0.878, 0.9959], ["Si", 0.592, 0.2293, 0.9923], ["Si", 0.8971, 0.3249, 0.9963], ["Si", 0.7975, 0.6025, 0.009], ["Si", 0.1035, 0.69, 0.0059], ["La", 0.5445, 0.6634, 0.6058], ["La", 0.1971, 0.2101, 0.6888], ["O", 0.1979, 0.4109, 0.5346], ["O", 0.1624, 0.3681, 0.6308], ["O", 0.6254, 0.5305, 0.4444], ["La", 0.1601, 0.9381, 0.6014], ["La", 0.8954, 0.3918, 0.6334], ["O", 0.3249, 0.0942, 0.9448], ["O", 0.6508, 0.8894, 0.5641], ["O", 0.1438, 0.5517, 0.9771], ["La", 0.7612, 0.0862, 0.6017], ["O", 0.684, 0.3022, 0.6683], ["O", 0.9565, 0.1739, 0.6641], ["O", 0.8902, 0.7439, 0.7448], ["La", 0.6709, 0.4565, 0.8259], ["O", 0.8714, 0.2714, 0.4713], ["O", 0.5829, 0.1953, 0.5611], ["La", 0.6964, 0.3864, 0.5183], ["O", 0.8863, 0.9539, 0.4463], ["O", 0.9903, 0.0153, 0.8577], ["O", 0.4623, 0.5594, 0.7734], ["La", 0.3685, 0.312, 0.8996], ["O", 0.2736, 0.1378, 0.8586], ["La", 0.4958, 0.0189, 0.5165], ["O", 0.6162, 0.1865, 0.9433], ["O", 0.7951, 0.6001, 0.4901], ["O", 0.4902, 0.513, 0.5451], ["O", 0.2702, 0.0975, 0.5501], ["O", 0.8743, 0.2909, 0.5643], ["La", 0.3663, 0.3085, 0.5817], ["O", 0.7547, 0.7246, 0.9769], ["La", 0.8371, 0.7467, 0.6722], ["O", 0.2354, 0.6482, 0.7207], ["Al", 0.3899, 0.3846, 0.7714], ["O", 0.2421, 0.2933, 0.9758], ["O", 0.2153, 0.4097, 0.7856], ["O", 0.3488, 0.4524, 0.4438], ["O", 0.3906, 0.8464, 0.7572], ["O", 0.4175, 0.1838, 0.649], ["La", 0.9553, 0.4846, 0.9025], ["O", 0.6671, 0.9, 0.4735], ["O", 0.836, 0.3294, 0.8646], ["O", 0.4943, 0.5345, 0.8728], ["O", 0.8397, 0.4775, 0.9777], ["La", 0.4518, 0.0329, 0.8086], ["O", 0.2198, 0.7342, 0.4433], ["La", 0.2036, 0.5957, 0.6489], ["O", 0.3743, 0.8364, 0.8587], ["O", 0.6654, 0.9457, 0.8526], ["O", 0.9644, 0.6586, 0.4427], ["O", 0.9406, 0.28, 0.9487], ["La", 0.075, 0.1996, 0.8118], ["La", 0.8012, 0.1625, 0.725], ["La", 0.0575, 0.2204, 0.5215], ["O", 0.9571, 0.0315, 0.767], ["O", 0.6779, 0.9391, 0.9492], ["O", 0.4475, 0.4672, 0.6364], ["O", 0.5978, 0.0639, 0.7488], ["La", 0.0231, 0.5418, 0.7569], ["Al", 0.5063, 0.3322, 0.6705], ["O", 0.8948, 0.343, 0.7697], ["O", 0.9559, 0.9915, 0.5589], ["O", 0.0366, 0.775, 0.6357], ["O", 0.1789, 0.4501, 0.8803], ["La", 0.1449, 0.8867, 0.7434], ["O", 0.0846, 0.3556, 0.4447], ["Al", 0.4125, 0.6816, 0.7331], ["La", 0.2986, 0.6114, 0.516], ["O", 0.4146, 0.1351, 0.4443], ["La", 0.2926, 0.6197, 0.8344], ["O", 0.7138, 0.9597, 0.6631], ["O", 0.3622, 0.8427, 0.9512], ["O", 0.5008, 0.7211, 0.6841], ["O", 0.4631, 0.6348, 0.9775], ["La", 0.5706, 0.775, 0.8986], ["La", 0.8297, 0.8129, 0.5229], ["O", 0.5293, 0.381, 0.977], ["O", 0.2381, 0.1003, 0.7631], ["La", 0.8055, 0.1091, 0.9039], ["O", 0.6215, 0.215, 0.472], ["O", 0.4074, 0.3397, 0.7178], ["O", 0.793, 0.6382, 0.8589], ["O", 0.4857, 0.2965, 0.812], ["O", 0.0953, 0.7324, 0.8094], ["O", 0.4273, 0.8125, 0.4729], ["O", 0.298, 0.736, 0.5829], ["La", 0.8678, 0.8512, 0.8162], ["La", 0.4878, 0.9729, 0.6915], ["O", 0.7661, 0.6015, 0.6122], ["O", 0.0601, 0.8161, 0.9752], ["O", 0.9865, 0.5373, 0.6838], ["O", 0.9903, 0.033, 0.9483], ["O", 0.231, 0.9771, 0.6744], ["La", 0.1944, 0.9531, 0.9007], ["O", 0.1479, 0.0523, 0.4445]]}, "structure_after_r2scan": {"lattice_angstrom": [[8.708, 4.354, 0.0], [-4.354, 8.708, 0.0], [0.0, 0.0, 31.039]], "sites_fractional": [["Si", 0.0115, 0.0018, 0.4155], ["Si", 0.2861, 0.0942, 0.4151], ["Si", 0.2124, 0.4038, 0.4151], ["Si", 0.4933, 0.4964, 0.4165], ["Si", 0.3728, 0.7901, 0.4254], ["Si", 0.7262, 0.9122, 0.4251], ["Si", 0.5694, 0.1931, 0.4242], ["Si", 0.9294, 0.3042, 0.4249], ["Si", 0.7966, 0.5959, 0.4344], ["Si", 0.0915, 0.6967, 0.4133], ["C", 0.2504, 0.249, 0.3826], ["C", 0.3459, 0.9414, 0.3861], ["C", 0.4438, 0.6531, 0.3867], ["C", 0.5439, 0.3425, 0.3858], ["C", 0.65, 0.0522, 0.3897], ["C", 0.7484, 0.7507, 0.3917], ["C", 0.8504, 0.4477, 0.392], ["C", 0.9543, 0.1546, 0.3857], ["C", 0.0518, 0.8516, 0.3819], ["C", 0.1509, 0.548, 0.382], ["Si", 0.099, 0.2015, 0.349], ["Si", 0.2008, 0.8981, 0.3487], ["Si", 0.3006, 0.6017, 0.3492], ["Si", 0.4006, 0.2979, 0.3489], ["Si", 0.5012, 0.9966, 0.3521], ["Si", 0.6007, 0.7028, 0.3536], ["Si", 0.7017, 0.3977, 0.3535], ["Si", 0.7992, 0.1033, 0.3519], ["Si", 0.8947, 0.7984, 0.3515], ["Si", 0.9949, 0.4976, 0.3513], ["C", 0.15, 0.05, 0.3156], ["C", 0.45, 0.15, 0.3156], ["C", 0.35, 0.45, 0.3156], ["C", 0.65, 0.55, 0.3156], ["C", 0.55, 0.85, 0.3156], ["C", 0.85, 0.95, 0.3156], ["C", 0.75, 0.25, 0.3156], ["C", 0.05, 0.35, 0.3156], ["C", 0.95, 0.65, 0.3156], ["C", 0.25, 0.75, 0.3156], ["Si", 0.0, 0.0, 0.2806], ["Si", 0.3, 0.1, 0.2806], ["Si", 0.2, 0.4, 0.2806], ["Si", 0.5, 0.5, 0.2806], ["Si", 0.4, 0.8, 0.2806], ["Si", 0.7, 0.9, 0.2806], ["Si", 0.6, 0.2, 0.2806], ["Si", 0.9, 0.3, 0.2806], ["Si", 0.8, 0.6, 0.2806], ["Si", 0.1, 0.7, 0.2806], ["C", 0.25, 0.25, 0.2455], ["C", 0.35, 0.95, 0.2455], ["C", 0.45, 0.65, 0.2455], ["C", 0.55, 0.35, 0.2455], ["C", 0.65, 0.05, 0.2455], ["C", 0.75, 0.75, 0.2455], ["C", 0.85, 0.45, 0.2455], ["C", 0.95, 0.15, 0.2455], ["C", 0.05, 0.85, 0.2455], ["C", 0.15, 0.55, 0.2455], ["Si", 0.1, 0.2, 0.2104], ["Si", 0.2, 0.9, 0.2104], ["Si", 0.3, 0.6, 0.2104], ["Si", 0.4, 0.3, 0.2104], ["Si", 0.5, 1.0, 0.2104], ["Si", 0.6, 0.7, 0.2104], ["Si", 0.7, 0.4, 0.2104], ["Si", 0.8, 0.1, 0.2104], ["Si", 0.9, 0.8, 0.2104], ["Si", 1.0, 0.5, 0.2104], ["C", 0.15, 0.05, 0.1753], ["C", 0.45, 0.15, 0.1753], ["C", 0.35, 0.45, 0.1753], ["C", 0.65, 0.55, 0.1753], ["C", 0.55, 0.85, 0.1753], ["C", 0.85, 0.95, 0.1753], ["C", 0.75, 0.25, 0.1753], ["C", 0.05, 0.35, 0.1753], ["C", 0.95, 0.65, 0.1753], ["C", 0.25, 0.75, 0.1753], ["Si", 0.0, 0.0, 0.1403], ["Si", 0.3, 0.1, 0.1403], ["Si", 0.2, 0.4, 0.1403], ["Si", 0.5, 0.5, 0.1403], ["Si", 0.4, 0.8, 0.1403], ["Si", 0.7, 0.9, 0.1403], ["Si", 0.6, 0.2, 0.1403], ["Si", 0.9, 0.3, 0.1403], ["Si", 0.8, 0.6, 0.1403], ["Si", 0.1, 0.7, 0.1403], ["C", 0.25, 0.25, 0.1052], ["C", 0.35, 0.95, 0.1052], ["C", 0.45, 0.65, 0.1052], ["C", 0.55, 0.35, 0.1052], ["C", 0.65, 0.05, 0.1052], ["C", 0.75, 0.75, 0.1052], ["C", 0.85, 0.45, 0.1052], ["C", 0.95, 0.15, 0.1052], ["C", 0.05, 0.85, 0.1052], ["C", 0.15, 0.55, 0.1052], ["Si", 0.0982, 0.1983, 0.0684], ["Si", 0.2031, 0.9032, 0.0687], ["Si", 0.3001, 0.6031, 0.0728], ["Si", 0.4008, 0.2987, 0.0699], ["Si", 0.5, 0.0032, 0.0669], ["Si", 0.5986, 0.7042, 0.0713], ["Si", 0.7011, 0.3959, 0.0705], ["Si", 0.8005, 0.1001, 0.0667], ["Si", 0.9006, 0.8027, 0.0709], ["Si", 0.9989, 0.4988, 0.0724], ["C", 0.1537, 0.051, 0.0295], ["C", 0.4526, 0.1564, 0.0296], ["C", 0.3468, 0.4556, 0.0395], ["C", 0.6495, 0.55, 0.04], ["C", 0.5507, 0.8496, 0.0327], ["C", 0.8542, 0.9464, 0.0315], ["C", 0.7507, 0.2524, 0.0295], ["C", 0.0444, 0.3539, 0.0359], ["C", 0.9514, 0.649, 0.0392], ["C", 0.2549, 0.7475, 0.0364], ["Si", 0.0116, 0.9715, 0.9947], ["Si", 0.2966, 0.1349, 0.9933], ["Si", 0.1954, 0.4154, 0.0062], ["Si", 0.4979, 0.5054, 0.008], ["Si", 0.4029, 0.7817, 0.9981], ["Si", 0.7076, 0.8808, 0.997], ["Si", 0.5962, 0.2281, 0.9904], ["Si", 0.8983, 0.3249, 0.9961], ["Si", 0.7982, 0.6018, 0.0081], ["Si", 0.1039, 0.6893, 0.0061], ["La", 0.5721, 0.6527, 0.609], ["La", 0.2399, 0.2051, 0.6934], ["O", 0.2091, 0.4065, 0.5364], ["O", 0.1911, 0.3621, 0.635], ["O", 0.6265, 0.5325, 0.4442], ["La", 0.1495, 0.9439, 0.6112], ["La", 0.9334, 0.3722, 0.6343], ["O", 0.3347, 0.0962, 0.9447], ["O", 0.65, 0.8803, 0.5642], ["O", 0.1453, 0.551, 0.9774], ["La", 0.7665, 0.0759, 0.6025], ["O", 0.7238, 0.2752, 0.6658], ["O", 0.0038, 0.1395, 0.6569], ["O", 0.8569, 0.6639, 0.7576], ["La", 0.6976, 0.4647, 0.8259], ["O", 0.8768, 0.262, 0.4717], ["O", 0.5922, 0.1886, 0.5599], ["La", 0.7089, 0.3765, 0.5194], ["O", 0.8849, 0.9536, 0.4455], ["O", 0.0078, 0.0006, 0.8573], ["O", 0.5015, 0.5368, 0.7739], ["La", 0.3974, 0.3032, 0.8959], ["O", 0.2986, 0.1221, 0.8579], ["La", 0.495, 0.0144, 0.518], ["O", 0.626, 0.1936, 0.9406], ["O", 0.7997, 0.5923, 0.4903], ["O", 0.5038, 0.5093, 0.5487], ["O", 0.2729, 0.0972, 0.5538], ["O", 0.8889, 0.2825, 0.5647], ["La", 0.3825, 0.3039, 0.585], ["O", 0.753, 0.7267, 0.9775], ["La", 0.8445, 0.7201, 0.6832], ["O", 0.2796, 0.6229, 0.7217], ["Al", 0.4303, 0.3623, 0.7738], ["O", 0.2422, 0.2911, 0.9761], ["O", 0.2528, 0.3817, 0.783], ["O", 0.3496, 0.4522, 0.4438], ["O", 0.4266, 0.8208, 0.7604], ["O", 0.4541, 0.1739, 0.6491], ["La", 0.9828, 0.471, 0.9017], ["O", 0.6647, 0.9013, 0.4728], ["O", 0.8708, 0.3213, 0.8588], ["O", 0.524, 0.5377, 0.8722], ["O", 0.8428, 0.4773, 0.9772], ["La", 0.4844, 0.0127, 0.8107], ["O", 0.2202, 0.734, 0.444], ["La", 0.2235, 0.5934, 0.6509], ["O", 0.3939, 0.8242, 0.861], ["O", 0.6863, 0.929, 0.8554], ["O", 0.9622, 0.6606, 0.4421], ["O", 0.9423, 0.2754, 0.9493], ["La", 0.1061, 0.1697, 0.8091], ["La", 0.8438, 0.1227, 0.7205], ["La", 0.0733, 0.2174, 0.5219], ["O", 0.9859, 0.9802, 0.7624], ["O", 0.6835, 0.9483, 0.9514], ["O", 0.4811, 0.4557, 0.6416], ["O", 0.6421, 0.0374, 0.753], ["La", 0.0517, 0.5129, 0.7578], ["Al", 0.5473, 0.3149, 0.6716], ["O", 0.9661, 0.2922, 0.7587], ["O", 0.9551, 0.9712, 0.5619], ["O", 0.0668, 0.7909, 0.6624], ["O", 0.2117, 0.4508, 0.8792], ["La", 0.1815, 0.863, 0.7379], ["O", 0.0851, 0.3564, 0.4449], ["Al", 0.4555, 0.6612, 0.7341], ["La", 0.3123, 0.6096, 0.5198], ["O", 0.4161, 0.1341, 0.4446], ["La", 0.3219, 0.6149, 0.8313], ["O", 0.7431, 0.945, 0.6653], ["O", 0.3653, 0.8464, 0.9533], ["O", 0.5509, 0.7097, 0.6876], ["O", 0.4625, 0.6347, 0.978], ["La", 0.5901, 0.7648, 0.9018], ["La", 0.8296, 0.8113, 0.5212], ["O", 0.5301, 0.3799, 0.9767], ["O", 0.2748, 0.0755, 0.7622], ["La", 0.8206, 0.103, 0.9017], ["O", 0.6233, 0.2189, 0.4715], ["O", 0.4677, 0.3032, 0.7224], ["O", 0.8236, 0.6269, 0.8657], ["O", 0.5171, 0.2859, 0.8187], ["O", 0.1159, 0.711, 0.806], ["O", 0.4286, 0.8095, 0.4735], ["O", 0.2902, 0.7256, 0.5862], ["La", 0.8901, 0.8245, 0.8163], ["La", 0.5207, 0.9629, 0.6957], ["O", 0.792, 0.5942, 0.6177], ["O", 0.061, 0.8156, 0.9758], ["O", 0.0097, 0.5265, 0.6855], ["O", 0.9993, 0.0319, 0.9475], ["O", 0.2769, 0.9757, 0.6756], ["La", 0.2112, 0.9465, 0.9013], ["O", 0.1481, 0.0522, 0.4445]]}, "definitions": "The barrier for holes is the channel's valence edge less the insulator's, and that for electrons is the insulator's conduction edge less the channel's. By our own rule, the glass's valence edge passes over one filled level for every 20 anions, which in oxides usually puts it 0.2 to 0.7 eV under the highest, and with nitrogen can put it further. Its conduction edge passes over up to as many empty levels that are spread over fewer than ten atoms.", "run_times": ["r²SCAN and HSE06 on the channel's crystal in our DFT code (8 atoms): 9 s on 16 vCPUs (AMD EPYC).", "melt, quench and vibrations of the glass with PET-MAD, 6 runs (95 atoms): 807 to 944 s each on 4 vCPUs (Intel Xeon).", "r²SCAN relaxation of the glass in our DFT code, 6 runs (95 atoms): 131 to 1,472 s each on 16 vCPUs (AMD EPYC, Intel Xeon).", "levels of the glass in our DFT code, once with HSE06 and twice with dielectric-dependent PBE0, 6 runs (95 atoms): 270 to 1,296 s each on 16 vCPUs (AMD EPYC, Intel Xeon).", "melt and quench of the insulator on the channel with PET-MAD, 10 runs (225 atoms): 466 to 1,820 s each on 16 vCPUs (AMD EPYC, Intel Xeon).", "r²SCAN relaxation of the stack in our DFT code, 10 runs (225 atoms): 111 to 300 s each on 16 vCPUs (AMD EPYC, Intel Xeon)."]}